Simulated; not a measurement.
{"formula": "LaPdAlGe2", "space_group": "I-4m2", "property": "orbital make-up of the electronic states", "method": {"name": "r²SCAN, with Löwdin's projections of the states", "program": "our DFT code", "known_error": "In our tests on 61 crystals, our DFT code and VASP agreed within 0.05 eV on a centre and 1 point on a share nine times in ten, but another choice of orbitals often changes a share by 10 to 60% of itself, and typically moves a centre by 0.1 eV, or by 0.3 for an early metal's d and 0.7 for a metal's p."}, "notes": ["Our DFT code projects the states on free atoms' orbitals, made orthogonal by Löwdin's method, and our own script averages over energy, so counts and shares are approximate.", "A shell's centre is the mean energy of the middle 80% of its filled states, over all its element's atoms, and its marks are the means around their 10% and 90% points. Its count includes its share of the bonds, so a formally empty shell has one too.", "Energies are from the Fermi level, and states are counted down to −12 eV, or −17 for La 5d, Al 3p, Ge 4s and Ge 4p. A shell may have gaps between its marks, so its centre is a mean and needn't be a level. Weight in a distant band can pull a mark far out, and the centre too.", "Densities of states are of both spins, and are converged to about 5%, except beside narrow peaks and in dips. Those at the Fermi level are averaged over about 0.1 eV, so beside a steep edge they take in its tail.", "The rest of the states lies in shells that aren't named, such as most elements' outer s, or in no orbital, as between the atoms. Most metals' empty p shells aren't projected on, so their neighbours' counts and shares take in part of that weight.", "The d shell of La is wide enough to take in part of the neighbours' states, so its weight in the filled states and at the Fermi level can be too high.", "The f shell of La is empty in the free atom, so its count is mixed in from other states, and its weight in the filled states and at the Fermi level depends much on the projection."], "values": {"filled_shells": {"La 5d": {"electrons_per_atom": 2.2, "centre_eV": -2.89, "lower_mark_eV": -8.4, "upper_mark_eV": -0.5}, "La 4f": {"electrons_per_atom": 0.2, "centre_eV": -2.02, "lower_mark_eV": -5.8, "upper_mark_eV": -0.1}, "Pd 4d": {"electrons_per_atom": 9.3, "centre_eV": -3.83, "lower_mark_eV": -5.3, "upper_mark_eV": -2.1}, "Al 3p": {"electrons_per_atom": 1.9, "centre_eV": -4.83, "lower_mark_eV": -10.2, "upper_mark_eV": -1.6}, "Ge 4s": {"electrons_per_atom": 1.3, "centre_eV": -9.56, "lower_mark_eV": -11.1, "upper_mark_eV": -3.8}, "Ge 4p": {"electrons_per_atom": 2.9, "centre_eV": -3.78, "lower_mark_eV": -7.0, "upper_mark_eV": -1.3}}, "states_at_the_fermi_level_per_eV_per_atom": 0.61, "mean_states_per_eV_per_atom_in_ranges_from_the_fermi_level": {"−1.5 to 0 eV": 0.28, "−0.3 to 0 eV": 0.36, "0 to 0.3 eV": 0.58, "0 to 1.5 eV": 0.5}, "shares_at_the_fermi_level_percent": {"La 5d": 30, "Ge 4p": 22, "Pd 4d": 13, "Ge 4s": 11, "Al 3p": 9, "La 4f": 6, "the rest": 9}, "states_at_the_fermi_level_per_eV_per_atom_of_its_element": {"La 5d": 0.91, "La 4f": 0.2, "Pd 4d": 0.38, "Al 3p": 0.28, "Ge 4s": 0.17, "Ge 4p": 0.33}}, "structure": {"cell": {"a": 4.217, "c": 11.014}, "sites": [["La", "2a", 0, 0, 0], ["Pd", "2c", 0, 0.5, 0.25], ["Al", "2d", 0, 0.5, 0.75], ["Ge", "4e", 0, 0, 0.3838]], "relaxed_in": "r²SCAN", "starting_structure": "a calculated one from the Alexandria database"}, "ground_state": {"method": "r²SCAN", "program": "our DFT code", "energy_above_hull_meV_per_atom": 88, "magnetic_order": "none"}, "notes_on_the_results": {"notes": ["Within 1.5 eV of the Fermi level the density of states, per eV and atom and averaged over about 0.1 eV, is highest (0.96) at the upper end of that range. Within 1.5 eV of the Fermi level it is lowest (0.18) at −0.40 eV."]}, "run_times": {"this_property": ["Our DFT code, r²SCAN single point with density of states (5 atoms, 9×9×9 k-mesh, 17×17×17 k-mesh for the density of states): 71 s on 4 vCPUs (Intel Xeon)."]}}